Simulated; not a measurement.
{"formula": "Ba3CrS5", "space_group": "P6_3/mcm", "property": "Bader charges", "method": {"name": "r²SCAN+rVV10, with Bader's analysis of the density", "program": "our DFT code", "known_error": "In our tests on over 100 crystals, our DFT code's and VASP's mean charges of an element differed by 0.01 e in the median, and by about 0.3 e at most, in perchlorates, where our DFT code's match a calculation with all the electrons."}, "notes": ["Sites are numbered by element in the order of the structure's list, and are given only where an element's atoms differ by 0.05 e or more.", "A Bader charge is not an oxidation state: in a salt it's usually smaller, and in an alloy it also counts how the atoms share the space.", "Our own script averages the atoms' charges, and gives any maximum of the density on a bond between two like atoms of a non-metal or metalloid to those atoms.", "Electrons between the atoms, as in an electride, count as an atom's unless the density has a maximum there.", "The remaining notes are on the crystal's structure and ground state.", "Without a U, r²SCAN+rVV10 can turn an insulating sulfide or selenide with moments into a metal, as r²SCAN did GaV₄S₈ in our tests, though most such metals had no gap in HSE06 either.", "r²SCAN+rVV10 can give a metal moments that are too large, or that the real one lacks, and can choose the wrong order."], "values": {"mean_charges_e": {"Ba": 1.45, "Cr": 1.39, "S": -1.15}, "charges_of_unlike_sites_e": {"S1": -1.07, "S2": -1.2}, "mean_basin_volumes_Å3": {"Ba": 24.8, "Cr": 9.8, "S": 27.1}}, "structure": {"cell": {"a": 9.159, "c": 6.05}, "sites": [["Ba", "6g", 0.3827, 0, 0.25], ["Cr", "2b", 0, 0, 0], ["S", "4d", "1/3", "2/3", 0], ["S", "6g", 0.788, 0, 0.25]], "relaxed_in": "r²SCAN+rVV10", "starting_structure": "a calculated one from the Materials Project"}, "ground_state": {"method": "r²SCAN+rVV10", "program": "our DFT code", "energy_above_hull_meV_per_atom": 48, "magnetic_order": "ferrimagnetic"}, "notes_on_the_results": {"notes": ["The remaining notes are on the crystal's structure and ground state.", "The crystal's relaxation began in space group P6_3cm with 18 atoms in the primitive cell, and ended within 0.03 Å of the higher symmetry of space group P6_3/mcm."]}, "run_times": {"this_property": ["Our DFT code, r²SCAN+rVV10 single point with Bader charges (18 atoms, 288 k-points, spin-polarised): 52 s on 16 vCPUs (AMD EPYC)."]}}